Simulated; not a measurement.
{"material": "amorphous Hf₀.₇Ga₀.₃O₁.₅₉N₀.₁₈ on GaN", "family": "amorphous insulators on GaN and silicon carbide", "design": {"channel": "GaN", "host": "Hf", "guest": "Ga", "share": 0.3, "nitrogen": 0.1}, "what": "one periodic stack of amorphous Hf₀.₇Ga₀.₃O₁.₅₉N₀.₁₈ and GaN(0001), with two interfaces", "formula": "Ga132Hf28H18N128O71", "method": "Quenched from the melt with the learned potential PET-MAD, and partly relaxed in r²SCAN with the channel's inner planes held. The barriers use this stack's line-up, HSE06 edges for the channel, and dielectric-dependent PBE0 edges for the vibrating glass. The channel is two mirrored halves, whose backs are capped with hydrogen and face each other across a gap.", "check_against_measurements": {"summary": "Barriers for holes were compared with 18 photoemission values from three groups, mostly of simple oxides on GaN. A change of insulator within one group's values was 0.63 eV off, against 1.03 eV for predicting no change, but among the metal oxides alone it was hardly better than predicting no change. Barriers for electrons failed the same check (1.6 eV off, no better than no change), and oxynitrides, the interface's own dipole and the other properties are unchecked.", "properties": {"barrier for holes": {"bar": "missed, with an error in a change of 0.63 eV, where 0.5 was allowed and predicting no change gives 1.03", "least_change_taken_as_resolved": "0.65 eV"}}, "failed": {"barrier for electrons": "an error in a change of 1.63 eV, against a bar of 0.50 and 1.60 for predicting no change"}}, "known_limit": "Against 12 measured cases on GaN and SiC, ten of this method's conduction edges were within about 0.8 eV, as often high as low. MgO's was about 3 eV too low, and that of an oxide of Al and Ti 1.5 eV too high. So a change in the barrier for electrons between insulators was no better than predicting none.", "caveats": ["By our own rule, a cell is partly crystallised if its cations' strongest Bragg peak is over half a perfect crystal's. Glassy ones have 0.15 to 0.4 of it, and some lie between.", "The hybrid's gaps of these glasses can miss those of real films by about 2 eV either way. Silica's is 9.9 eV against a measured 8.9 (Afanas'ev and Stesmans, 2000), and MgO's barriers on GaN are 2.3 eV for holes and 0.1 for electrons, against a measured 1.2 and 2.8 (Supardan and colleagues, 2019)."], "against_photoemission": "This very pair wasn't compared. In the check's HfO₂ on GaN, the barrier for holes is 0.31 eV above the median of 2 series of measurements (whose values span 1.3 eV). Nitrogen moves the valence edge, and this design may miss by another amount.", "quench_ps": 13.8, "partly_crystallised": false, "strongest_bragg_peak_of_the_cations": 0.291, "barriers_ev": {"electrons": 1.843, "holes": 0.152}, "r2scan_gap_at_one_k_point_ev": 1.937, "largest_force_left_ev_angstrom": 0.069, "structure_from_learned_potential": {"lattice_angstrom": [[9.567, 5.524, 0.0], [-9.567, 5.524, 0.0], [0.0, 0.0, 46.202]], "sites_fractional": [["Ga", 0.9991, 0.5002, 0.6079], ["Ga", 0.1653, 0.8341, 0.6061], ["Ga", 0.0007, 0.9996, 0.6069], ["Ga", 0.1657, 0.3314, 0.605], ["Ga", 0.3292, 0.661, 0.606], ["Ga", 0.3344, 0.1661, 0.6067], ["Ga", 0.4989, 0.497, 0.6088], ["Ga", 0.6658, 0.8319, 0.6088], ["Ga", 0.4996, 0.0044, 0.6064], ["Ga", 0.6691, 0.3336, 0.6101], ["Ga", 0.831, 0.6633, 0.6069], ["Ga", 0.8313, 0.1653, 0.6047], ["N", 0.1648, 0.6662, 0.5934], ["N", 0.3333, 0.0006, 0.5925], ["N", 0.1677, 0.1648, 0.5928], ["N", 0.3349, 0.4975, 0.5932], ["N", 0.4983, 0.8338, 0.5947], ["N", 0.5025, 0.3334, 0.5943], ["N", 0.6622, 0.6647, 0.5942], ["N", 0.8318, 0.9962, 0.5937], ["N", 0.6653, 0.1681, 0.5931], ["N", 0.8324, 0.497, 0.5935], ["N", 0.9955, 0.8313, 0.5932], ["N", 0.0003, 0.3344, 0.5926], ["Ga", 0.1659, 0.6662, 0.5511], ["Ga", 0.3336, 0.0004, 0.5506], ["Ga", 0.167, 0.1661, 0.5507], ["Ga", 0.3344, 0.4997, 0.5508], ["Ga", 0.5003, 0.8338, 0.5516], ["Ga", 0.5011, 0.3337, 0.5518], ["Ga", 0.6657, 0.6663, 0.5516], ["Ga", 0.833, 0.9988, 0.5511], ["Ga", 0.6661, 0.1676, 0.551], ["Ga", 0.8329, 0.4989, 0.5514], ["Ga", 0.9989, 0.8329, 0.551], ["Ga", 0.0003, 0.3342, 0.5507], ["N", 0.0, 0.5, 0.5372], ["N", 0.1667, 0.8333, 0.5372], ["N", 0.0, 0.0, 0.5372], ["N", 0.1667, 0.3333, 0.5372], ["N", 0.3333, 0.6667, 0.5372], ["N", 0.3333, 0.1667, 0.5372], ["N", 0.5, 0.5, 0.5372], ["N", 0.6667, 0.8333, 0.5372], ["N", 0.5, 0.0, 0.5372], ["N", 0.6667, 0.3333, 0.5372], ["N", 0.8333, 0.6667, 0.5372], ["N", 0.8333, 0.1667, 0.5372], ["Ga", 0.0, 0.5, 0.4949], ["Ga", 0.1667, 0.8333, 0.4949], ["Ga", 0.0, 0.0, 0.4949], ["Ga", 0.1667, 0.3333, 0.4949], ["Ga", 0.3333, 0.6667, 0.4949], ["Ga", 0.3333, 0.1667, 0.4949], ["Ga", 0.5, 0.5, 0.4949], ["Ga", 0.6667, 0.8333, 0.4949], ["Ga", 0.5, 0.0, 0.4949], ["Ga", 0.6667, 0.3333, 0.4949], ["Ga", 0.8333, 0.6667, 0.4949], ["Ga", 0.8333, 0.1667, 0.4949], ["N", 0.1667, 0.6667, 0.481], ["N", 0.3333, 1.0, 0.481], ["N", 0.1667, 0.1667, 0.481], ["N", 0.3333, 0.5, 0.481], ["N", 0.5, 0.8333, 0.481], ["N", 0.5, 0.3333, 0.481], ["N", 0.6667, 0.6667, 0.481], ["N", 0.8333, 1.0, 0.481], ["N", 0.6667, 0.1667, 0.481], ["N", 0.8333, 0.5, 0.481], ["N", 0.0, 0.8333, 0.481], ["N", 1.0, 0.3333, 0.481], ["Ga", 0.1667, 0.6667, 0.4386], ["Ga", 0.3333, 1.0, 0.4386], ["Ga", 0.1667, 0.1667, 0.4386], ["Ga", 0.3333, 0.5, 0.4386], ["Ga", 0.5, 0.8333, 0.4386], ["Ga", 0.5, 0.3333, 0.4386], ["Ga", 0.6667, 0.6667, 0.4386], ["Ga", 0.8333, 1.0, 0.4386], ["Ga", 0.6667, 0.1667, 0.4386], ["Ga", 0.8333, 0.5, 0.4386], ["Ga", 0.0, 0.8333, 0.4386], ["Ga", 1.0, 0.3333, 0.4386], ["N", 0.0, 0.5, 0.4248], ["N", 0.1667, 0.8333, 0.4248], ["N", 0.0, 0.0, 0.4248], ["N", 0.1667, 0.3333, 0.4248], ["N", 0.3333, 0.6667, 0.4248], ["N", 0.3333, 0.1667, 0.4248], ["N", 0.5, 0.5, 0.4248], ["N", 0.6667, 0.8333, 0.4248], ["N", 0.5, 0.0, 0.4248], ["N", 0.6667, 0.3333, 0.4248], ["N", 0.8333, 0.6667, 0.4248], ["N", 0.8333, 0.1667, 0.4248], ["Ga", 0.0, 0.5, 0.3824], ["Ga", 0.1667, 0.8333, 0.3824], ["Ga", 0.0, 0.0, 0.3824], ["Ga", 0.1667, 0.3333, 0.3824], ["Ga", 0.3333, 0.6667, 0.3824], ["Ga", 0.3333, 0.1667, 0.3824], ["Ga", 0.5, 0.5, 0.3824], ["Ga", 0.6667, 0.8333, 0.3824], ["Ga", 0.5, 0.0, 0.3824], ["Ga", 0.6667, 0.3333, 0.3824], ["Ga", 0.8333, 0.6667, 0.3824], ["Ga", 0.8333, 0.1667, 0.3824], ["N", 0.1667, 0.6667, 0.3686], ["N", 0.3333, 1.0, 0.3686], ["N", 0.1667, 0.1667, 0.3686], ["N", 0.3333, 0.5, 0.3686], ["N", 0.5, 0.8333, 0.3686], ["N", 0.5, 0.3333, 0.3686], ["N", 0.6667, 0.6667, 0.3686], ["N", 0.8333, 1.0, 0.3686], ["N", 0.6667, 0.1667, 0.3686], ["N", 0.8333, 0.5, 0.3686], ["N", 0.0, 0.8333, 0.3686], ["N", 1.0, 0.3333, 0.3686], ["H", 0.3333, 1.0, 0.3465], ["H", 0.1667, 0.1667, 0.3465], ["H", 0.3333, 0.5, 0.3465], ["H", 0.5, 0.8333, 0.3465], ["H", 0.6667, 0.6667, 0.3465], ["H", 0.6667, 0.1667, 0.3465], ["H", 0.8333, 0.5, 0.3465], ["H", 0.0, 0.8333, 0.3465], ["H", 1.0, 0.3333, 0.3465], ["Ga", 0.9972, 0.4982, 0.9977], ["Ga", 0.1661, 0.8318, 0.0064], ["Ga", 0.0009, 0.9998, 0.9963], ["Ga", 0.1669, 0.3314, 0.0008], ["Ga", 0.3334, 0.6649, 0.0007], ["Ga", 0.333, 0.1664, 0.0002], ["Ga", 0.499, 0.5004, 0.0008], ["Ga", 0.6642, 0.8314, 0.0018], ["Ga", 0.5067, 0.997, 0.9952], ["Ga", 0.6661, 0.3354, 1.0], ["Ga", 0.8337, 0.663, 0.0001], ["Ga", 0.8345, 0.1669, 0.0068], ["N", 0.1633, 0.6627, 0.0135], ["N", 0.3387, 0.9984, 0.0118], ["N", 0.1639, 0.1604, 0.0138], ["N", 0.3314, 0.4988, 0.0152], ["N", 0.5001, 0.8363, 0.0142], ["N", 0.4999, 0.3328, 0.0142], ["N", 0.6675, 0.6657, 0.0146], ["N", 0.835, 0.9996, 0.0138], ["N", 0.6652, 0.1658, 0.0129], ["N", 0.833, 0.4968, 0.0144], ["N", 0.0003, 0.8344, 0.014], ["N", 0.0005, 0.3352, 0.0138], ["Ga", 0.166, 0.6643, 0.0565], ["Ga", 0.3361, 0.0015, 0.056], ["Ga", 0.1658, 0.1651, 0.0558], ["Ga", 0.3336, 0.4999, 0.0566], ["Ga", 0.5, 0.8345, 0.0561], ["Ga", 0.5003, 0.334, 0.0562], ["Ga", 0.6665, 0.6659, 0.0564], ["Ga", 0.8342, 0.9985, 0.0567], ["Ga", 0.6646, 0.1664, 0.0563], ["Ga", 0.8335, 0.4997, 0.056], ["Ga", 0.9985, 0.8338, 0.0565], ["Ga", 0.0019, 0.3355, 0.0567], ["N", 0.0, 0.5, 0.0701], ["N", 0.1667, 0.8333, 0.0701], ["N", 0.0, 0.0, 0.0701], ["N", 0.1667, 0.3333, 0.0701], ["N", 0.3333, 0.6667, 0.0701], ["N", 0.3333, 0.1667, 0.0701], ["N", 0.5, 0.5, 0.0701], ["N", 0.6667, 0.8333, 0.0701], ["N", 0.5, 0.0, 0.0701], ["N", 0.6667, 0.3333, 0.0701], ["N", 0.8333, 0.6667, 0.0701], ["N", 0.8333, 0.1667, 0.0701], ["Ga", 0.0, 0.5, 0.1124], ["Ga", 0.1667, 0.8333, 0.1124], ["Ga", 0.0, 0.0, 0.1124], ["Ga", 0.1667, 0.3333, 0.1124], ["Ga", 0.3333, 0.6667, 0.1124], ["Ga", 0.3333, 0.1667, 0.1124], ["Ga", 0.5, 0.5, 0.1124], ["Ga", 0.6667, 0.8333, 0.1124], ["Ga", 0.5, 0.0, 0.1124], ["Ga", 0.6667, 0.3333, 0.1124], ["Ga", 0.8333, 0.6667, 0.1124], ["Ga", 0.8333, 0.1667, 0.1124], ["N", 0.1667, 0.6667, 0.1263], ["N", 0.3333, 1.0, 0.1263], ["N", 0.1667, 0.1667, 0.1263], ["N", 0.3333, 0.5, 0.1263], ["N", 0.5, 0.8333, 0.1263], ["N", 0.5, 0.3333, 0.1263], ["N", 0.6667, 0.6667, 0.1263], ["N", 0.8333, 1.0, 0.1263], ["N", 0.6667, 0.1667, 0.1263], ["N", 0.8333, 0.5, 0.1263], ["N", 0.0, 0.8333, 0.1263], ["N", 1.0, 0.3333, 0.1263], ["Ga", 0.1667, 0.6667, 0.1686], ["Ga", 0.3333, 1.0, 0.1686], ["Ga", 0.1667, 0.1667, 0.1686], ["Ga", 0.3333, 0.5, 0.1686], ["Ga", 0.5, 0.8333, 0.1686], ["Ga", 0.5, 0.3333, 0.1686], ["Ga", 0.6667, 0.6667, 0.1686], ["Ga", 0.8333, 1.0, 0.1686], ["Ga", 0.6667, 0.1667, 0.1686], ["Ga", 0.8333, 0.5, 0.1686], ["Ga", 0.0, 0.8333, 0.1686], ["Ga", 1.0, 0.3333, 0.1686], ["N", 0.0, 0.5, 0.1825], ["N", 0.1667, 0.8333, 0.1825], ["N", 0.0, 0.0, 0.1825], ["N", 0.1667, 0.3333, 0.1825], ["N", 0.3333, 0.6667, 0.1825], ["N", 0.3333, 0.1667, 0.1825], ["N", 0.5, 0.5, 0.1825], ["N", 0.6667, 0.8333, 0.1825], ["N", 0.5, 0.0, 0.1825], ["N", 0.6667, 0.3333, 0.1825], ["N", 0.8333, 0.6667, 0.1825], ["N", 0.8333, 0.1667, 0.1825], ["Ga", 0.0, 0.5, 0.2249], ["Ga", 0.1667, 0.8333, 0.2249], ["Ga", 0.0, 0.0, 0.2249], ["Ga", 0.1667, 0.3333, 0.2249], ["Ga", 0.3333, 0.6667, 0.2249], ["Ga", 0.3333, 0.1667, 0.2249], ["Ga", 0.5, 0.5, 0.2249], ["Ga", 0.6667, 0.8333, 0.2249], ["Ga", 0.5, 0.0, 0.2249], ["Ga", 0.6667, 0.3333, 0.2249], ["Ga", 0.8333, 0.6667, 0.2249], ["Ga", 0.8333, 0.1667, 0.2249], ["N", 0.1667, 0.6667, 0.2387], ["N", 0.3333, 1.0, 0.2387], ["N", 0.1667, 0.1667, 0.2387], ["N", 0.3333, 0.5, 0.2387], ["N", 0.5, 0.8333, 0.2387], ["N", 0.5, 0.3333, 0.2387], ["N", 0.6667, 0.6667, 0.2387], ["N", 0.8333, 1.0, 0.2387], ["N", 0.6667, 0.1667, 0.2387], ["N", 0.8333, 0.5, 0.2387], ["N", 0.0, 0.8333, 0.2387], ["N", 1.0, 0.3333, 0.2387], ["H", 0.3333, 1.0, 0.2608], ["H", 0.1667, 0.1667, 0.2608], ["H", 0.3333, 0.5, 0.2608], ["H", 0.5, 0.8333, 0.2608], ["H", 0.6667, 0.6667, 0.2608], ["H", 0.6667, 0.1667, 0.2608], ["H", 0.8333, 0.5, 0.2608], ["H", 0.0, 0.8333, 0.2608], ["H", 1.0, 0.3333, 0.2608], ["O", 0.9483, 0.859, 0.8817], ["Hf", 0.5056, 0.176, 0.9337], ["O", 0.9462, 0.8833, 0.8122], ["O", 0.4746, 0.6401, 0.7399], ["N", 0.6709, 0.3258, 0.6524], ["O", 0.5198, 0.3072, 0.7025], ["O", 0.4873, 0.4651, 0.6508], ["O", 0.6616, 0.8248, 0.962], ["O", 0.8372, 0.035, 0.9073], ["O", 0.7079, 0.0761, 0.8193], ["O", 0.2985, 0.4755, 0.6927], ["O", 0.6066, 0.9925, 0.8686], ["Hf", 0.6473, 0.005, 0.9131], ["Hf", 0.8266, 0.5031, 0.9387], ["Hf", 0.3172, 0.3329, 0.9389], ["N", 0.8428, 0.3407, 0.8498], ["O", 0.1632, 0.3121, 0.9625], ["O", 0.1947, 0.1981, 0.9059], ["Ga", 0.3119, 0.3431, 0.668], ["Ga", 0.0002, 0.3312, 0.8386], ["O", 0.5559, 0.5508, 0.8657], ["Hf", 0.8829, 0.6859, 0.7263], ["N", 0.2656, 0.5919, 0.7781], ["Hf", 0.3422, 0.1914, 0.7281], ["O", 0.659, 0.1916, 0.9044], ["O", 0.6928, 0.7198, 0.9162], ["Hf", 0.3531, 0.5136, 0.8682], ["Hf", 0.6816, 0.302, 0.7342], ["Ga", 0.8332, 0.3127, 0.6669], ["O", 0.4943, 0.0124, 0.648], ["Hf", 0.4535, 0.7584, 0.7684], ["O", 0.6662, 0.3406, 0.9593], ["Ga", 0.8144, 0.185, 0.7907], ["O", 0.8368, 0.4382, 0.7586], ["O", 0.8278, 0.5534, 0.8946], ["O", 0.3814, 0.0556, 0.9016], ["O", 0.8756, 0.0269, 0.6942], ["O", 0.7185, 0.799, 0.8446], ["O", 0.4154, 0.8558, 0.8069], ["Hf", 0.282, 0.4899, 0.7365], ["N", 0.3311, 0.3426, 0.8458], ["N", 0.1734, 0.0494, 0.8579], ["O", 0.3388, 0.1681, 0.6479], ["O", 0.5525, 0.2991, 0.8597], ["Ga", 0.7219, 0.8517, 0.6868], ["O", 0.157, 0.1434, 0.7952], ["O", 0.0203, 0.0303, 0.6474], ["O", 0.3244, 0.645, 0.6459], ["N", 0.9931, 0.32, 0.6889], ["O", 0.7287, 0.2092, 0.7028], ["Hf", 0.1586, 0.5332, 0.6774], ["Ga", 0.1722, 0.1832, 0.8334], ["O", 0.16, 0.746, 0.8536], ["Hf", 0.3536, 0.1905, 0.8802], ["O", 0.9993, 0.4939, 0.6483], ["O", 0.8573, 0.6538, 0.8413], ["Ga", 0.872, 0.5117, 0.858], ["Hf", 0.7508, 0.6874, 0.8787], ["O", 0.2254, 0.0058, 0.7497], ["O", 0.0168, 0.1802, 0.8537], ["O", 0.6397, 0.8259, 0.6489], ["Hf", 0.6706, 0.5078, 0.673], ["Hf", 0.8908, 0.1764, 0.722], ["O", 0.2815, 0.314, 0.7496], ["Hf", 0.4615, 0.8328, 0.6665], ["O", 0.4705, 0.3219, 0.9137], ["Hf", 0.0459, 0.9475, 0.7743], ["O", 0.1637, 0.3244, 0.6452], ["Ga", 0.8159, 0.81, 0.9472], ["Ga", 0.9884, 0.1727, 0.6637], ["O", 0.1603, 0.5863, 0.7227], ["Hf", 0.0107, 0.0625, 0.8883], ["Hf", 0.485, 0.6743, 0.9377], ["O", 0.6226, 0.7956, 0.7937], ["O", 0.8355, 0.1674, 0.6442], ["Hf", 0.0686, 0.8523, 0.843], ["O", 0.5471, 0.0327, 0.9553], ["O", 0.0578, 0.7138, 0.7501], ["O", 0.4751, 0.5006, 0.9613], ["O", 0.9747, 0.0702, 0.7538], ["O", 0.9739, 0.4904, 0.9585], ["O", 0.3505, 0.6848, 0.9624], ["Hf", 0.2261, 0.8257, 0.723], ["O", 0.5723, 0.8643, 0.7009], ["O", 0.502, 0.1301, 0.8181], ["Hf", 0.2312, 0.6658, 0.8241], ["O", 0.2737, 0.7605, 0.6863], ["O", 0.2176, 0.1898, 0.6936], ["O", 0.6206, 0.513, 0.8052], ["O", 0.0558, 0.343, 0.7444], ["N", 0.8361, 0.6606, 0.96], ["O", 0.1631, 0.8673, 0.6442], ["Hf", 0.156, 0.9911, 0.6717], ["Hf", 0.0436, 0.519, 0.7673], ["N", 0.9998, 0.3116, 0.7978], ["O", 0.8467, 0.7625, 0.763], ["O", 0.7988, 0.6329, 0.6455], ["O", 0.0435, 0.589, 0.8063], ["O", 0.3374, 0.0308, 0.6975], ["O", 0.4168, 0.6925, 0.8463], ["O", 0.0498, 0.8366, 0.7034], ["O", 0.1896, 0.9158, 0.803], ["O", 0.741, 0.7025, 0.699], ["O", 0.3488, 0.5022, 0.9114], ["Ga", 0.0954, 0.2428, 0.7732], ["O", 0.4946, 0.1934, 0.756], ["Hf", 0.5905, 0.8716, 0.8342], ["Hf", 0.3847, 0.0151, 0.7869], ["Hf", 0.7476, 0.7157, 0.8047], ["O", 0.9711, 0.9729, 0.9574], ["O", 0.7867, 0.4956, 0.7077], ["O", 0.5007, 0.8119, 0.9095], ["Hf", 0.6412, 0.1796, 0.8529], ["Ga", 0.5191, 0.4142, 0.8355], ["O", 0.3887, 0.8877, 0.7513], ["Ga", 0.4938, 0.1687, 0.6681], ["O", 0.3528, 0.182, 0.9607], ["O", 0.1688, 0.4873, 0.8493], ["O", 0.7462, 0.1597, 0.7544]]}, "structure_after_r2scan": {"lattice_angstrom": [[9.567, 5.524, 0.0], [-9.567, 5.524, 0.0], [0.0, 0.0, 46.202]], "sites_fractional": [["Ga", 0.0014, 0.4996, 0.6084], ["Ga", 0.1663, 0.8332, 0.6058], ["Ga", 0.0013, 0.9989, 0.6068], ["Ga", 0.1669, 0.3308, 0.6053], ["Ga", 0.3307, 0.6597, 0.6061], ["Ga", 0.3351, 0.1652, 0.6067], ["Ga", 0.5001, 0.4957, 0.6091], ["Ga", 0.6659, 0.8312, 0.6086], ["Ga", 0.5006, 0.0037, 0.6063], ["Ga", 0.6728, 0.3349, 0.6096], ["Ga", 0.8324, 0.6626, 0.6075], ["Ga", 0.8331, 0.1642, 0.6046], ["N", 0.1665, 0.6653, 0.5934], ["N", 0.3345, 0.0004, 0.5924], ["N", 0.1686, 0.1643, 0.5927], ["N", 0.3365, 0.4964, 0.5932], ["N", 0.4987, 0.8332, 0.5944], ["N", 0.5041, 0.3328, 0.5942], ["N", 0.6635, 0.6638, 0.5945], ["N", 0.8324, 0.995, 0.5934], ["N", 0.6669, 0.1673, 0.593], ["N", 0.8359, 0.4983, 0.5935], ["N", 0.9962, 0.8306, 0.5932], ["N", 0.0019, 0.3338, 0.5926], ["Ga", 0.166, 0.666, 0.5512], ["Ga", 0.3336, 0.0004, 0.5507], ["Ga", 0.1671, 0.1662, 0.5508], ["Ga", 0.3346, 0.4995, 0.551], ["Ga", 0.5002, 0.8337, 0.5516], ["Ga", 0.5012, 0.3338, 0.5518], ["Ga", 0.6659, 0.6661, 0.5519], ["Ga", 0.833, 0.9986, 0.5511], ["Ga", 0.6664, 0.1675, 0.551], ["Ga", 0.8336, 0.4993, 0.5515], ["Ga", 0.9988, 0.8327, 0.5511], ["Ga", 0.0005, 0.3343, 0.5508], ["N", 0.0, 0.5, 0.5372], ["N", 0.1667, 0.8333, 0.5372], ["N", 0.0, 0.0, 0.5372], ["N", 0.1667, 0.3333, 0.5372], ["N", 0.3333, 0.6667, 0.5372], ["N", 0.3333, 0.1667, 0.5372], ["N", 0.5, 0.5, 0.5372], ["N", 0.6667, 0.8333, 0.5372], ["N", 0.5, 0.0, 0.5372], ["N", 0.6667, 0.3333, 0.5372], ["N", 0.8333, 0.6667, 0.5372], ["N", 0.8333, 0.1667, 0.5372], ["Ga", 0.0, 0.5, 0.4949], ["Ga", 0.1667, 0.8333, 0.4949], ["Ga", 0.0, 0.0, 0.4949], ["Ga", 0.1667, 0.3333, 0.4949], ["Ga", 0.3333, 0.6667, 0.4949], ["Ga", 0.3333, 0.1667, 0.4949], ["Ga", 0.5, 0.5, 0.4949], ["Ga", 0.6667, 0.8333, 0.4949], ["Ga", 0.5, 0.0, 0.4949], ["Ga", 0.6667, 0.3333, 0.4949], ["Ga", 0.8333, 0.6667, 0.4949], ["Ga", 0.8333, 0.1667, 0.4949], ["N", 0.1667, 0.6667, 0.481], ["N", 0.3333, 1.0, 0.481], ["N", 0.1667, 0.1667, 0.481], ["N", 0.3333, 0.5, 0.481], ["N", 0.5, 0.8333, 0.481], ["N", 0.5, 0.3333, 0.481], ["N", 0.6667, 0.6667, 0.481], ["N", 0.8333, 1.0, 0.481], ["N", 0.6667, 0.1667, 0.481], ["N", 0.8333, 0.5, 0.481], ["N", 0.0, 0.8333, 0.481], ["N", 1.0, 0.3333, 0.481], ["Ga", 0.1667, 0.6667, 0.4386], ["Ga", 0.3333, 1.0, 0.4386], ["Ga", 0.1667, 0.1667, 0.4386], ["Ga", 0.3333, 0.5, 0.4386], ["Ga", 0.5, 0.8333, 0.4386], ["Ga", 0.5, 0.3333, 0.4386], ["Ga", 0.6667, 0.6667, 0.4386], ["Ga", 0.8333, 1.0, 0.4386], ["Ga", 0.6667, 0.1667, 0.4386], ["Ga", 0.8333, 0.5, 0.4386], ["Ga", 0.0, 0.8333, 0.4386], ["Ga", 1.0, 0.3333, 0.4386], ["N", 0.0, 0.5, 0.4248], ["N", 0.1667, 0.8333, 0.4248], ["N", 0.0, 0.0, 0.4248], ["N", 0.1667, 0.3333, 0.4248], ["N", 0.3333, 0.6667, 0.4248], ["N", 0.3333, 0.1667, 0.4248], ["N", 0.5, 0.5, 0.4248], ["N", 0.6667, 0.8333, 0.4248], ["N", 0.5, 0.0, 0.4248], ["N", 0.6667, 0.3333, 0.4248], ["N", 0.8333, 0.6667, 0.4248], ["N", 0.8333, 0.1667, 0.4248], ["Ga", 0.0, 0.5, 0.3824], ["Ga", 0.1667, 0.8333, 0.3824], ["Ga", 0.0, 0.0, 0.3824], ["Ga", 0.1667, 0.3333, 0.3824], ["Ga", 0.3333, 0.6667, 0.3824], ["Ga", 0.3333, 0.1667, 0.3824], ["Ga", 0.5, 0.5, 0.3824], ["Ga", 0.6667, 0.8333, 0.3824], ["Ga", 0.5, 0.0, 0.3824], ["Ga", 0.6667, 0.3333, 0.3824], ["Ga", 0.8333, 0.6667, 0.3824], ["Ga", 0.8333, 0.1667, 0.3824], ["N", 0.1667, 0.6667, 0.3686], ["N", 0.3333, 1.0, 0.3686], ["N", 0.1667, 0.1667, 0.3686], ["N", 0.3333, 0.5, 0.3686], ["N", 0.5, 0.8333, 0.3686], ["N", 0.5, 0.3333, 0.3686], ["N", 0.6667, 0.6667, 0.3686], ["N", 0.8333, 1.0, 0.3686], ["N", 0.6667, 0.1667, 0.3686], ["N", 0.8333, 0.5, 0.3686], ["N", 0.0, 0.8333, 0.3686], ["N", 1.0, 0.3333, 0.3686], ["H", 0.3333, 1.0, 0.3465], ["H", 0.1667, 0.1667, 0.3465], ["H", 0.3333, 0.5, 0.3465], ["H", 0.5, 0.8333, 0.3465], ["H", 0.6667, 0.6667, 0.3465], ["H", 0.6667, 0.1667, 0.3465], ["H", 0.8333, 0.5, 0.3465], ["H", 0.0, 0.8333, 0.3465], ["H", 1.0, 0.3333, 0.3465], ["Ga", 0.9964, 0.5003, 0.9972], ["Ga", 0.1658, 0.8339, 0.0058], ["Ga", 0.0005, 0.0023, 0.9965], ["Ga", 0.1667, 0.3344, 0.0006], ["Ga", 0.3338, 0.6684, 0.0003], ["Ga", 0.3327, 0.1703, 0.9997], ["Ga", 0.4989, 0.5041, 0.0002], ["Ga", 0.6639, 0.834, 0.0019], ["Ga", 0.5059, 0.0004, 0.995], ["Ga", 0.6665, 0.3391, 0.9996], ["Ga", 0.8334, 0.6657, 0.9995], ["Ga", 0.834, 0.169, 0.0063], ["N", 0.163, 0.6648, 0.0133], ["N", 0.338, 0.0017, 0.0116], ["N", 0.164, 0.1636, 0.0138], ["N", 0.3315, 0.5019, 0.015], ["N", 0.5001, 0.8396, 0.0143], ["N", 0.4999, 0.3364, 0.014], ["N", 0.6673, 0.6681, 0.0146], ["N", 0.8349, 0.0022, 0.014], ["N", 0.6654, 0.1691, 0.0129], ["N", 0.8335, 0.5001, 0.0143], ["N", 0.0004, 0.8366, 0.0139], ["N", 0.9999, 0.3375, 0.0138], ["Ga", 0.1659, 0.6646, 0.0562], ["Ga", 0.3361, 0.0018, 0.0556], ["Ga", 0.1658, 0.1655, 0.0556], ["Ga", 0.3337, 0.5003, 0.0563], ["Ga", 0.5, 0.8348, 0.0559], ["Ga", 0.5003, 0.3346, 0.0559], ["Ga", 0.6664, 0.6659, 0.0562], ["Ga", 0.8341, 0.999, 0.0565], ["Ga", 0.6646, 0.1668, 0.056], ["Ga", 0.8335, 0.5001, 0.0558], ["Ga", 0.9984, 0.8338, 0.0563], ["Ga", 0.0017, 0.3358, 0.0564], ["N", 0.0, 0.5, 0.0701], ["N", 0.1667, 0.8333, 0.0701], ["N", 0.0, 0.0, 0.0701], ["N", 0.1667, 0.3333, 0.0701], ["N", 0.3333, 0.6667, 0.0701], ["N", 0.3333, 0.1667, 0.0701], ["N", 0.5, 0.5, 0.0701], ["N", 0.6667, 0.8333, 0.0701], ["N", 0.5, 0.0, 0.0701], ["N", 0.6667, 0.3333, 0.0701], ["N", 0.8333, 0.6667, 0.0701], ["N", 0.8333, 0.1667, 0.0701], ["Ga", 0.0, 0.5, 0.1124], ["Ga", 0.1667, 0.8333, 0.1124], ["Ga", 0.0, 0.0, 0.1124], ["Ga", 0.1667, 0.3333, 0.1124], ["Ga", 0.3333, 0.6667, 0.1124], ["Ga", 0.3333, 0.1667, 0.1124], ["Ga", 0.5, 0.5, 0.1124], ["Ga", 0.6667, 0.8333, 0.1124], ["Ga", 0.5, 0.0, 0.1124], ["Ga", 0.6667, 0.3333, 0.1124], ["Ga", 0.8333, 0.6667, 0.1124], ["Ga", 0.8333, 0.1667, 0.1124], ["N", 0.1667, 0.6667, 0.1263], ["N", 0.3333, 1.0, 0.1263], ["N", 0.1667, 0.1667, 0.1263], ["N", 0.3333, 0.5, 0.1263], ["N", 0.5, 0.8333, 0.1263], ["N", 0.5, 0.3333, 0.1263], ["N", 0.6667, 0.6667, 0.1263], ["N", 0.8333, 1.0, 0.1263], ["N", 0.6667, 0.1667, 0.1263], ["N", 0.8333, 0.5, 0.1263], ["N", 0.0, 0.8333, 0.1263], ["N", 1.0, 0.3333, 0.1263], ["Ga", 0.1667, 0.6667, 0.1686], ["Ga", 0.3333, 1.0, 0.1686], ["Ga", 0.1667, 0.1667, 0.1686], ["Ga", 0.3333, 0.5, 0.1686], ["Ga", 0.5, 0.8333, 0.1686], ["Ga", 0.5, 0.3333, 0.1686], ["Ga", 0.6667, 0.6667, 0.1686], ["Ga", 0.8333, 1.0, 0.1686], ["Ga", 0.6667, 0.1667, 0.1686], ["Ga", 0.8333, 0.5, 0.1686], ["Ga", 0.0, 0.8333, 0.1686], ["Ga", 1.0, 0.3333, 0.1686], ["N", 0.0, 0.5, 0.1825], ["N", 0.1667, 0.8333, 0.1825], ["N", 0.0, 0.0, 0.1825], ["N", 0.1667, 0.3333, 0.1825], ["N", 0.3333, 0.6667, 0.1825], ["N", 0.3333, 0.1667, 0.1825], ["N", 0.5, 0.5, 0.1825], ["N", 0.6667, 0.8333, 0.1825], ["N", 0.5, 0.0, 0.1825], ["N", 0.6667, 0.3333, 0.1825], ["N", 0.8333, 0.6667, 0.1825], ["N", 0.8333, 0.1667, 0.1825], ["Ga", 0.0, 0.5, 0.2249], ["Ga", 0.1667, 0.8333, 0.2249], ["Ga", 0.0, 0.0, 0.2249], ["Ga", 0.1667, 0.3333, 0.2249], ["Ga", 0.3333, 0.6667, 0.2249], ["Ga", 0.3333, 0.1667, 0.2249], ["Ga", 0.5, 0.5, 0.2249], ["Ga", 0.6667, 0.8333, 0.2249], ["Ga", 0.5, 0.0, 0.2249], ["Ga", 0.6667, 0.3333, 0.2249], ["Ga", 0.8333, 0.6667, 0.2249], ["Ga", 0.8333, 0.1667, 0.2249], ["N", 0.1667, 0.6667, 0.2387], ["N", 0.3333, 1.0, 0.2387], ["N", 0.1667, 0.1667, 0.2387], ["N", 0.3333, 0.5, 0.2387], ["N", 0.5, 0.8333, 0.2387], ["N", 0.5, 0.3333, 0.2387], ["N", 0.6667, 0.6667, 0.2387], ["N", 0.8333, 1.0, 0.2387], ["N", 0.6667, 0.1667, 0.2387], ["N", 0.8333, 0.5, 0.2387], ["N", 0.0, 0.8333, 0.2387], ["N", 1.0, 0.3333, 0.2387], ["H", 0.3333, 1.0, 0.2608], ["H", 0.1667, 0.1667, 0.2608], ["H", 0.3333, 0.5, 0.2608], ["H", 0.5, 0.8333, 0.2608], ["H", 0.6667, 0.6667, 0.2608], ["H", 0.6667, 0.1667, 0.2608], ["H", 0.8333, 0.5, 0.2608], ["H", 0.0, 0.8333, 0.2608], ["H", 1.0, 0.3333, 0.2608], ["O", 0.9419, 0.8718, 0.8807], ["Hf", 0.5067, 0.1883, 0.9334], ["O", 0.9428, 0.9028, 0.8134], ["O", 0.4759, 0.6405, 0.7415], ["N", 0.6793, 0.3287, 0.6514], ["O", 0.516, 0.2868, 0.6999], ["O", 0.4911, 0.4615, 0.6509], ["O", 0.6616, 0.8303, 0.9625], ["O", 0.8378, 0.049, 0.9079], ["O", 0.6984, 0.1011, 0.8173], ["O", 0.3042, 0.4673, 0.6932], ["O", 0.6129, 0.0159, 0.8679], ["Hf", 0.6487, 0.0213, 0.9115], ["Hf", 0.8279, 0.5098, 0.9374], ["Hf", 0.3158, 0.3436, 0.9382], ["N", 0.8452, 0.3669, 0.85], ["O", 0.162, 0.3201, 0.9623], ["O", 0.1929, 0.2075, 0.9059], ["Ga", 0.3136, 0.3339, 0.668], ["Ga", 0.9904, 0.3376, 0.8386], ["O", 0.5516, 0.5646, 0.8654], ["Hf", 0.8738, 0.6915, 0.7266], ["N", 0.2628, 0.589, 0.7801], ["Hf", 0.3381, 0.1753, 0.727], ["O", 0.6672, 0.2135, 0.9061], ["O", 0.6913, 0.7276, 0.9161], ["Hf", 0.3517, 0.5307, 0.868], ["Hf", 0.6763, 0.2864, 0.7334], ["Ga", 0.8385, 0.309, 0.6663], ["O", 0.4933, 0.012, 0.6478], ["Hf", 0.4487, 0.7587, 0.7684], ["O", 0.6668, 0.351, 0.9593], ["Ga", 0.7964, 0.2228, 0.788], ["O", 0.82, 0.39, 0.7646], ["O", 0.837, 0.5736, 0.8944], ["O", 0.3891, 0.0695, 0.9004], ["O", 0.8706, 0.0179, 0.6943], ["O", 0.7113, 0.8139, 0.8449], ["O", 0.4071, 0.8608, 0.8064], ["Hf", 0.2895, 0.4794, 0.7372], ["N", 0.3276, 0.3558, 0.8465], ["N", 0.1722, 0.0599, 0.8578], ["O", 0.3417, 0.1671, 0.6476], ["O", 0.5499, 0.3133, 0.859], ["Ga", 0.7146, 0.8476, 0.6859], ["O", 0.157, 0.1567, 0.7951], ["O", 0.0197, 0.0263, 0.647], ["O", 0.3279, 0.6408, 0.6458], ["N", 0.9958, 0.3128, 0.6891], ["O", 0.7325, 0.2082, 0.7011], ["Hf", 0.1636, 0.5226, 0.6779], ["Ga", 0.1717, 0.1964, 0.8337], ["O", 0.1038, 0.7112, 0.8543], ["Hf", 0.3535, 0.2022, 0.8798], ["O", 0.0032, 0.4877, 0.6484], ["O", 0.8453, 0.6657, 0.8399], ["Ga", 0.9137, 0.5538, 0.8577], ["Hf", 0.748, 0.6946, 0.8782], ["O", 0.2141, 0.9966, 0.7507], ["O", 0.013, 0.1905, 0.8535], ["O", 0.6356, 0.8254, 0.6483], ["Hf", 0.6713, 0.5043, 0.6734], ["Hf", 0.891, 0.1671, 0.7225], ["O", 0.3108, 0.317, 0.7467], ["Hf", 0.4551, 0.83, 0.6666], ["O", 0.4702, 0.3329, 0.9136], ["Hf", 0.0432, 0.956, 0.7756], ["O", 0.1678, 0.3243, 0.6454], ["Ga", 0.8149, 0.8152, 0.9469], ["Ga", 0.9909, 0.1676, 0.6642], ["O", 0.1659, 0.5757, 0.7229], ["Hf", 0.0089, 0.075, 0.888], ["Hf", 0.4866, 0.6863, 0.937], ["O", 0.6208, 0.813, 0.7936], ["O", 0.8395, 0.1636, 0.6439], ["Hf", 0.0576, 0.8632, 0.8429], ["O", 0.5438, 0.0427, 0.9556], ["O", 0.0352, 0.6822, 0.7463], ["O", 0.4745, 0.5103, 0.9611], ["O", 0.9674, 0.0672, 0.7538], ["O", 0.9711, 0.4932, 0.9582], ["O", 0.3518, 0.6956, 0.9623], ["Hf", 0.2142, 0.8099, 0.7223], ["O", 0.5649, 0.8582, 0.7006], ["O", 0.4866, 0.1391, 0.8175], ["Hf", 0.2236, 0.6679, 0.8224], ["O", 0.2665, 0.7496, 0.6857], ["O", 0.2113, 0.1786, 0.6928], ["O", 0.6067, 0.5306, 0.8043], ["O", 0.065, 0.3357, 0.745], ["N", 0.8363, 0.6655, 0.9595], ["O", 0.1632, 0.8614, 0.6439], ["Hf", 0.1514, 0.9806, 0.6719], ["Hf", 0.0459, 0.5121, 0.7667], ["N", 0.9858, 0.3171, 0.7982], ["O", 0.8519, 0.7701, 0.7645], ["O", 0.8007, 0.6306, 0.6461], ["O", 0.0423, 0.5991, 0.803], ["O", 0.3181, 0.0077, 0.6981], ["O", 0.4129, 0.7117, 0.8469], ["O", 0.0392, 0.8314, 0.703], ["O", 0.1805, 0.9153, 0.8044], ["O", 0.7302, 0.6966, 0.6981], ["O", 0.3475, 0.514, 0.9112], ["Ga", 0.0635, 0.2321, 0.7769], ["O", 0.4906, 0.1772, 0.7542], ["Hf", 0.5878, 0.89, 0.8334], ["Hf", 0.3763, 0.0148, 0.7872], ["Hf", 0.7428, 0.7295, 0.8059], ["O", 0.9699, 0.9773, 0.9579], ["O", 0.7717, 0.4911, 0.7125], ["O", 0.5036, 0.826, 0.9093], ["Hf", 0.6458, 0.2033, 0.8516], ["Ga", 0.5143, 0.4278, 0.8351], ["O", 0.3735, 0.8767, 0.7506], ["Ga", 0.5034, 0.1744, 0.666], ["O", 0.351, 0.1911, 0.9605], ["O", 0.1662, 0.4949, 0.8479], ["O", 0.7381, 0.1386, 0.7519]]}, "definitions": "The barrier for holes is the channel's valence edge less the insulator's, and that for electrons is the insulator's conduction edge less the channel's. By our own rule, the glass's valence edge passes over one filled level for every 20 anions, which in oxides usually puts it 0.2 to 0.7 eV under the highest, and with nitrogen can put it further. Its conduction edge passes over up to as many empty levels that are spread over fewer than ten atoms.", "run_times": ["r²SCAN and HSE06 on the channel's crystal (4 atoms): 11 s on 16 vCPUs (Intel Xeon).", "melt, quench and vibrations of the glass with PET-MAD, 6 runs (102 atoms): 1,981 to 2,552 s each on 4 vCPUs (AMD EPYC).", "r²SCAN relaxation of the glass in the DFT code, 6 runs (102 atoms): 230 to 634 s each on 16 vCPUs (AMD EPYC, Intel Xeon).", "levels of the glass in the DFT code, once with HSE06 and twice with dielectric-dependent PBE0, 6 runs (102 atoms): 392 to 996 s each on 16 vCPUs (AMD EPYC, Intel Xeon).", "melt and quench of the insulator on the channel with PET-MAD, 10 runs (287 atoms): 788 to 1,872 s each on 16 vCPUs (AMD EPYC, Intel Xeon).", "r²SCAN relaxation of the stack in the DFT code, 10 runs (377 atoms): 470 to 1,149 s each on 16 vCPUs (AMD EPYC, Intel Xeon)."]}